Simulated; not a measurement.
{"formula": "Cs3SbO4", "space_group": "Pnma", "property": "large polarons", "method": {"name": "r²SCAN+rVV10, by Fröhlich's model and Feynman's solution of it, from the band masses, the Born charges and the vibrations at Γ, with the response to a field in r²SCAN", "program": "dft", "known_error": "In our tests on six simple semiconductors and halides, the electrons' coupling lay within 20% of the value that follows from measurements in five (listed by Devreese, arXiv:cond-mat/0004497) and was half of it in CuCl (whose measured phonon we took from memory), and holes, edges of d or f bands and compounds of Pb, Bi or Po weren't tested."}, "notes": ["Spin–orbit coupling is left out. Where an edge is made of the levels of Sb, other than s levels, it can change that carrier's mass severalfold, and the other values change with the mass.", "Masses are in electron masses, at the polar phonons' energy from each band edge, and α is the Fröhlich coupling. The model leaves out short-range forces, which can trap a carrier whatever its α.", "The remaining notes are on the crystal's structure and ground state.", "The gap in r²SCAN+rVV10 is typically 20 to 30% too narrow, by our tests."], "caution": "Some of these results are doubtful; see the notes after them.", "values": {"electron_frohlich_coupling": 3.39, "electron_polaron_binding_meV": 103, "electron_polaron_mass_m_e": 0.95, "hole_frohlich_coupling": 10.6, "hole_polaron_binding_meV": null, "hole_polaron_mass_m_e": null, "mean_longitudinal_polar_phonon_meV": 29}, "structure": {"cell": {"a": 12.77, "b": 9.143, "c": 6.795}, "sites": [["Cs", "4c", 0.0759, 0.25, 0.1497], ["Cs", "8d", 0.1468, 0.0057, 0.7], ["Sb", "4c", 0.3883, 0.25, 0.7735], ["O", "4c", 0.0054, 0.25, 0.5562], ["O", "4c", 0.2663, 0.25, 0.9309], ["O", "8d", 0.1102, 0.5798, 0.1173]], "relaxed_in": "r²SCAN+rVV10", "starting_structure": "a calculated one from the Materials Project"}, "ground_state": {"method": "r²SCAN+rVV10", "program": "dft", "energy_above_hull_meV_per_atom": 0, "magnetic_order": "none"}, "notes_on_the_results": {"notes": ["ε∞ is 2.88 and ε₀ is 7.88, and 1/ε∞ − 1/ε₀, as a mean over directions, is 0.220. The longitudinal polar modes that screen most lie between 17 and 92 meV. One mean stands for them only roughly.", "Electrons, at Γ: the conductivity mass is 0.45, and α uses ⟨√m⟩² = 0.45. Summed over the polar modes, α is 3.39, and with a mean phonon of 29 meV the length √(ħ/2mω) is 17.1 Å. The polaron is bound by 103 meV, and its mass is 0.95.", "Holes, at Γ: the conductivity mass is 3.8, and α uses ⟨√m⟩² = 4.4. Summed over the polar modes, α is 10.58, and with a mean phonon of 29 meV the length √(ħ/2mω) is 5.5 Å. The polaron is bound by 427 meV, and its mass is 2400. With the band's anisotropy, the coupling is taken to add to the polaron's mass as α = 14.28 would in a round band. By direction and band, the masses run from about 1.8 to 7.4 or more, so one mass stands for them only roughly. The polaron's binding and mass count as no value, since so strongly coupled a carrier may well trap itself and hop, which a large polaron's model doesn't describe."]}, "run_times": {"this_property": ["r²SCAN+rVV10 finite-difference Γ-point phonons with their ground state (32 atoms, 12 k-points): 2.9 min on 16 vCPUs (AMD EPYC).", "r²SCAN DFPT permittivity and Born charges with their ground state (32 atoms, 12 k-points, further k-points of its own for the field's response): 37 s on 16 vCPUs (AMD EPYC).", "r²SCAN+rVV10 single point with band energies (32 atoms, 12 k-points, bands at 56 k-points): 31 s on 16 vCPUs (AMD EPYC).", "Together these used 65 vCPU-minutes."]}}